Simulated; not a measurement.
{"formula": "Tm2Fe17C3", "space_group": "R-3m", "property": "electric field gradients and quadrupole couplings", "method": {"name": "r²SCAN", "program": "our DFT code", "known_error": "In our tests on 74 crystals, none a known magnet or with a U, 83 quadrupole couplings lay typically 10% from the measured ones, but small ones can be far off, and in four salts with nearly degenerate d orbitals Fe's Mössbauer splittings were mostly 1.6 to 3 times too large."}, "notes": ["The gradients are for atoms at rest. Vzz is the tensor's principal value of largest size. A site's number counts its element's sites in the structure's order.", "The gradients are those of the magnetic state, whose order, uneven filling of the orbitals or slight distortion can give a site a gradient or an asymmetry that the structure's symmetry forbids. Where it makes a site's atoms differ, the largest is given.", "In our tests on five metals of lanthanides with 4f in the core, each relaxed in both codes, our DFT code's and VASP's gradients at atoms other than the lanthanide and Pt differed by up to a quarter, and small ones and their asymmetries by more.", "The remaining notes are on the crystal's structure and ground state.", "Tm is calculated as trivalent, with its 4f electrons held in the core, so their moment and levels are left out. Its PAW file is pslibrary's, regenerated with an added f projector that was set by agreement with VASP.", "r²SCAN puts the magnetic metals Cr, Fe and Co too low in energy beside many of their compounds, so one that has been made can seem unstable, most of all where that element is among its competing phases.", "r²SCAN can give a metal moments that are too large, or that the real one lacks, and can choose the wrong order."], "caution": "Some of these results are doubtful; see the notes after them.", "structure": {"cell": {"a": 8.657, "c": 12.53}, "sites": [["Tm", "6c", 0, 0, 0.3404], ["Fe", "6c", 0, 0, 0.0967], ["Fe", "9d", 0.5, 0, 0.5], ["Fe", "18f", 0.2832, 0, 0], ["Fe", "18h", 0.1634, 0.8366, 0.1798], ["C", "9e", 0.5, 0, 0]], "relaxed_in": "r²SCAN", "starting_structure": "a calculated one from the Materials Project"}, "values": {"sites": {"Tm": {"Vzz_1e21_V_per_m2": null}, "Fe1": {"Vzz_1e21_V_per_m2": 1.05, "asymmetry": 0.0}, "Fe2": {"Vzz_1e21_V_per_m2": 5.73, "asymmetry": 0.22}, "Fe3": {"Vzz_1e21_V_per_m2": 2.03, "asymmetry": 0.69}, "Fe4": {"Vzz_1e21_V_per_m2": 5.93, "asymmetry": 0.29}, "C": {"Vzz_1e21_V_per_m2": 0.86, "asymmetry": 0.46, "Vzz_axis": "at 90° to its shortest bond (to Fe)"}}}, "ground_state": {"method": "r²SCAN", "program": "our DFT code", "energy_above_hull_meV_per_atom": 50, "magnetic_order_without_4f_moments": "ferromagnetic"}, "notes_on_the_results": {"notes": ["In 10²¹ V/m², Vzz comes out as +16.6 (asymmetry 0.00) at Tm. That isn't given as a value, since the 4f electrons are frozen as a round shell, which leaves out their own gradient.", "By Löwdin's projections, C's p orbital along the axis of Vzz holds 1.20 electrons, and the two across it 1.19 each on average. These counts move charge from anions to cations, so they compare only between sites with like neighbours, and to about 0.03 electron. In our tests an imbalance of under 0.2 electron followed the gradient poorly.", "At Fe1, Fe2, Fe3 and Fe4, a coarser mesh of k-points may change the gradient by up to a quarter, or by 0.04 × 10²¹ V/m² where it is small."]}, "run_times": {"this_property": ["Our DFT code, r²SCAN single point with electric field gradients, 2 runs (22 atoms, spin-polarised): 68 s (400 k-points) and 2.2 min (864 k-points) on 16 vCPUs (AMD EPYC).", "Our DFT code, r²SCAN single point (22 atoms, 400 k-points, spin-polarised): 66 s on 16 vCPUs (AMD EPYC).", "Together these used 71 vCPU-minutes."]}}